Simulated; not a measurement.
{"material": "ErAs on GaAs(001)", "family": "semiconductors under one contact", "design": {"semiconductor": "GaAs", "face": "(001)", "contact": "ErAs"}, "name": "ErAs on GaAs(001)", "semiconductor": "GaAs", "semiconductor_face": "(001)", "contact": "ErAs", "contact_structure": "rock salt", "contact_space_group": "Fm-3m", "spin": "none, so any magnetic order is left out", "terminating_element": null, "segregated_element": null, "method": "Periodic cells of alternating semiconductor and contact, each with two interfaces and its own orientation of the contact, which takes the strain. The learned potential PET-MAD chose each cell's endings and arrangement. Our DFT code then relaxed all but the semiconductor's middle in r²SCAN (PAW, 480 eV). A barrier joins r²SCAN's Fermi level to the bulk's HSE06 band edges through the electrostatic potential in that middle, with spin–orbit coupling in the valence edge. It and the interface energy are means of the cell's two interfaces. The interface energy is against the bulk semiconductor and the strained contact, whose strain energy is the learned potential's, at the chemical potentials given, which are in the middle of any range that is left free, and against the pure element for any added atoms. That with no reservoir has each cell at the potentials that favour it least, of those that the two crystals allow. A relaxation has settled once its forces are under 0.12 eV/Å and the next step promises under 0.03 eV, or once they are under 0.35 eV/Å and two steps have gained under 0.03 eV.", "check_against_measurements": {"summary": "The calculated electron barriers were compared with 84 published values, for cleanly laid metals and a few silicides on 16 semiconductors, and their difference between two semiconductors under one contact was 0.42 eV off (root mean square), or 0.38 eV without two partly finished cases. Diamond, SiC, GaN and ZnO were then set aside, as their barriers had been 0.6 to 1.2 eV off in separate checks of changing the contact, and on the other eleven it was 0.30 eV off, against 0.58 eV for predicting none, with barriers that were 0.16 eV too low on average, and nearly 0.4 eV on ZnS, ZnTe and CdTe. The difference between two contacts on one III–V crystal was worse than predicting none, and so was that between two nitrides or other such compounds on Si or Ge. On Ge, counting a later comparison, six of the seven contacts that were calculated under 0.35 eV measure 0.49 to 0.60. The ordered alloys, InAs, GaSb, AlSb, AlP, BP, BAs, BeTe, CdSe, the polar faces of CdS, compound contacts on any of these but Si and Ge, hole barriers, interface energies and the effect of changing the face are unchecked.", "properties": {"electron barrier": {"bar": "missed, with an error in a change of 0.42 eV, against a bar of 0.40 and 1.50 for predicting no change, once two partly finished cases are counted", "least_change_taken_as_resolved": "0.45 eV"}}, "failed": {"a barrier's change between two contacts on one III–V crystal": "an error in a change of 0.22 eV, against a bar of 0.40 and 0.17 for predicting no change", "a barrier's change between two nitrides or other such compounds on Si or Ge": "an error in a change of 0.36 eV, against a bar of 0.40 and 0.26 for predicting no change"}}, "known_limit": "Where our DFT code holds a lanthanide's 4f shell in the core, it uses pslibrary's PAW files with an added f projector. That projector was set by agreement with VASP, so a repeat in VASP isn't wholly independent.", "notes": ["arsenic's chemical potential is against its layers as r²SCAN relaxed them, which lie much further apart than in grey arsenic", "the 4f electrons of Er are held in the core, as for a trivalent atom", "every interface is clean and at 0 K; the search lets the outer 3 to 4 Å of each crystal mix, which for a reactive metal can take up most or all of the contact, as that may be only 11 Å thick", "the search is short and can miss the lowest arrangement, and the barriers have no image lowering or band bending", "the k-mesh is shifted to leave out the zone's centre, so states at a band's very edge aren't sampled; a negative barrier means that the Fermi level lies in the band, and its size is rough", "VASP supplied the band edges' small steps from the k-mesh to the true extrema, and the spin–orbit shift", "the learned potential was given Y in place of Er"], "electron_barrier_eV": 1.05, "hole_barrier_eV": 0.18, "hse06_band_gap_eV": 1.23, "interface_energy_J_per_m2": 0.88, "interface_energy_with_no_reservoir_J_per_m2": 0.94, "values_are": "means over the cells", "cells_without_a_result": 0, "barrier_standard_error_eV": 0.1, "barrier_standard_error_is": "from the 0.14 eV by which such a contact's cells usually scatter", "chemical_potentials_against_the_elements_eV": {"Ga": -0.45, "As": -0.45, "Er": -3.14}, "cells": [{"contact_face": "(100)", "contact_strains_percent": [-1.3, -1.3], "area_angstrom2": 64.3, "formula": "As56Er20Ga36", "electron_barrier_eV": 1.11, "hole_barrier_eV": 0.12, "interface_energy_J_per_m2": 0.77, "k_mesh": [4, 4, 1], "largest_force_eV_per_angstrom": 0.059, "relaxation_settled": true, "thickest_mixed_layer_angstrom": 0.0, "contact_atoms": 40, "contact_atoms_over_3.6_angstrom_from_the_semiconductors": 26, "structure_from_the_learned_potential": {"lattice_angstrom": [[8.019, 0.0, 0.0], [0.0, 8.019, 0.0], [-4.0, 4.003, 40.41]], "species": ["As", "As", "As", "As", "Er", "Er", "Er", "Er", "As", "As", "Er", "Er", "Er", "Er", "As", "As", "Ga", "Ga", "As", "As", "As", "As", "Ga", "Ga", "Ga", "Ga", "As", "As", "As", "As", "Ga", "Ga", "Ga", "Ga", "As", "As", "As", "As", "Ga", "Ga", "Ga", "Ga", "As", "As", "As", "As", "Ga", "Ga", "Ga", "Ga", "As", "As", "As", "As", "Ga", "Ga", "Ga", "Ga", "As", "As", "As", "As", "Ga", "Ga", "Ga", "Ga", "As", "As", "As", "As", "Ga", "Ga", "Ga", "Ga", "As", "As", "As", "As", "Ga", "Ga", "Ga", "Ga", "As", "As", "As", "As", "Ga", "Ga", "As", "As", "As", "As", "Er", "Er", "Er", "Er", "Er", "Er", "Er", "Er", "As", "As", "As", "As", "Er", "Er", "Er", "Er", "As", "As", "As", "As"], "cartesian_positions_angstrom": [[3.997, 1.993, -17.29], [8.009, 1.993, -17.29], [8.006, 6.038, -17.289], [3.999, 6.037, -17.288], [6.004, 4.013, -17.317], [1.994, 4.015, -17.317], [1.994, 0.004, -17.273], [6.003, 0.006, -17.273], [1.997, 4.011, -14.453], [6.007, 4.01, -14.453], [8.012, 5.921, -14.363], [4.002, 2.099, -14.364], [4.003, 5.92, -14.362], [8.012, 2.099, -14.364], [1.997, 0.0, -14.103], [6.006, 0.0, -14.103], [0.017, -0.003, -12.131], [4.027, -0.003, -12.13], [4.013, 5.75, -11.384], [0.003, 5.75, -11.384], [4.014, 2.264, -11.384], [0.004, 2.264, -11.383], [2.008, 5.979, -9.948], [2.009, 2.031, -9.948], [6.018, 5.979, -9.947], [6.018, 2.031, -9.948], [2.008, 8.015, -8.54], [6.018, -0.005, -8.54], [2.007, 4.004, -8.479], [6.016, 4.004, -8.478], [0.003, -0.002, -7.116], [4.012, -0.002, -7.116], [0.002, 4.008, -7.077], [4.011, 4.007, -7.076], [4.01, 6.018, -5.671], [4.01, 1.996, -5.671], [8.02, 6.018, -5.671], [8.02, 1.996, -5.671], [6.015, 2.005, -4.253], [6.015, 6.015, -4.253], [2.005, 2.005, -4.253], [2.005, 6.015, -4.253], [6.015, 4.01, -2.835], [6.015, 0.0, -2.835], [2.005, 4.01, -2.835], [2.005, 0.0, -2.835], [0.0, 0.0, -1.418], [0.0, 4.01, -1.418], [4.01, 0.0, -1.418], [4.01, 4.01, -1.418], [0.0, 2.005, 0.0], [0.0, 6.015, 0.0], [4.01, 2.005, 0.0], [4.01, 6.015, 0.0], [2.005, 6.015, 1.418], [2.005, 2.005, 1.418], [6.015, 6.015, 1.418], [6.015, 2.005, 1.418], [2.005, 0.0, 2.835], [2.005, 4.01, 2.835], [6.015, 0.0, 2.835], [6.015, 4.01, 2.835], [4.01, 4.01, 4.253], [4.01, 0.0, 4.253], [8.019, 4.01, 4.253], [8.019, 0.0, 4.253], [4.013, 6.014, 5.671], [4.003, 2.004, 5.672], [8.013, 6.014, 5.672], [8.023, 2.004, 5.671], [6.013, 2.007, 7.085], [2.003, 6.016, 7.084], [6.012, 6.016, 7.109], [2.002, 2.006, 7.109], [6.011, 0.013, 8.509], [2.002, 8.007, 8.51], [2.001, 4.023, 8.51], [6.012, 3.998, 8.511], [4.007, 0.004, 9.951], [-0.004, 8.022, 9.949], [4.006, 4.012, 9.95], [-0.003, 4.013, 9.952], [4.247, 6.017, 11.386], [7.762, 6.018, 11.385], [3.752, 2.008, 11.385], [0.238, 2.006, 11.387], [1.995, 6.021, 12.19], [6.004, 2.002, 12.19], [1.999, 7.914, 14.263], [6.009, 0.114, 14.263], [6.009, 3.904, 14.266], [2.0, 4.124, 14.266], [4.105, 6.017, 14.361], [3.905, 2.01, 14.362], [7.915, 6.018, 14.361], [0.095, 2.009, 14.361], [2.0, 7.985, 17.239], [6.01, 0.042, 17.24], [6.01, 3.976, 17.246], [2.0, 4.051, 17.246], [4.038, 6.018, 17.271], [7.978, 6.018, 17.271], [3.969, 2.01, 17.271], [0.029, 2.01, 17.272], [0.002, 2.008, 20.19], [-0.007, 6.012, 20.189], [4.003, 2.008, 20.189], [4.012, 6.012, 20.19], [6.011, 4.005, 20.196], [6.011, 8.027, 20.174], [2.001, 4.017, 20.196], [2.001, 8.015, 20.174]]}, "structure_relaxed_in_r2scan": {"lattice_angstrom": [[8.019, 0.0, 0.0], [0.0, 8.019, 0.0], [-4.005, 4.01, 40.284]], "species": ["As", "As", "As", "As", "Er", "Er", "Er", "Er", "As", "As", "Er", "Er", "Er", "Er", "As", "As", "Ga", "Ga", "As", "As", "As", "As", "Ga", "Ga", "Ga", "Ga", "As", "As", "As", "As", "Ga", "Ga", "Ga", "Ga", "As", "As", "As", "As", "Ga", "Ga", "Ga", "Ga", "As", "As", "As", "As", "Ga", "Ga", "Ga", "Ga", "As", "As", "As", "As", "Ga", "Ga", "Ga", "Ga", "As", "As", "As", "As", "Ga", "Ga", "Ga", "Ga", "As", "As", "As", "As", "Ga", "Ga", "Ga", "Ga", "As", "As", "As", "As", "Ga", "Ga", "Ga", "Ga", "As", "As", "As", "As", "Ga", "Ga", "As", "As", "As", "As", "Er", "Er", "Er", "Er", "Er", "Er", "Er", "Er", "As", "As", "As", "As", "Er", "Er", "Er", "Er", "As", "As", "As", "As"], "cartesian_positions_angstrom": [[3.994, 1.992, -17.253], [8.018, 1.992, -17.253], [8.004, 6.036, -17.253], [4.008, 6.036, -17.253], [6.006, 4.016, -17.268], [1.996, 4.012, -17.268], [1.996, 0.004, -17.236], [6.006, 0.005, -17.235], [1.998, 4.018, -14.414], [6.008, 4.008, -14.414], [8.014, 5.915, -14.374], [4.004, 2.11, -14.373], [4.002, 5.915, -14.374], [8.012, 2.11, -14.373], [1.999, 0.0, -14.133], [6.008, 0.005, -14.133], [0.011, 0.002, -12.106], [4.021, 0.002, -12.106], [4.013, 5.744, -11.408], [-0.003, 5.744, -11.407], [4.006, 2.278, -11.407], [0.003, 2.278, -11.407], [2.006, 5.99, -9.963], [2.005, 2.027, -9.958], [6.015, 5.993, -9.958], [6.015, 2.03, -9.962], [2.005, 8.018, -8.552], [6.015, 0.002, -8.552], [2.005, 4.01, -8.498], [6.015, 4.011, -8.498], [0.0, -0.0, -7.122], [4.01, -0.0, -7.122], [0.0, 4.01, -7.082], [4.01, 4.01, -7.082], [4.01, 6.023, -5.678], [4.01, 1.996, -5.678], [8.02, 6.023, -5.678], [8.02, 1.996, -5.678], [6.015, 2.005, -4.253], [6.015, 6.015, -4.253], [2.005, 2.005, -4.253], [2.005, 6.015, -4.253], [6.015, 4.01, -2.835], [6.015, 0.0, -2.835], [2.005, 4.01, -2.835], [2.005, 0.0, -2.835], [0.0, 0.0, -1.418], [0.0, 4.01, -1.418], [4.01, 0.0, -1.418], [4.01, 4.01, -1.418], [0.0, 2.005, 0.0], [0.0, 6.015, 0.0], [4.01, 2.005, 0.0], [4.01, 6.015, 0.0], [2.005, 6.015, 1.418], [2.005, 2.005, 1.418], [6.015, 6.015, 1.418], [6.015, 2.005, 1.418], [2.005, 0.0, 2.835], [2.005, 4.01, 2.835], [6.015, 0.0, 2.835], [6.015, 4.01, 2.835], [4.01, 4.01, 4.253], [4.01, 0.0, 4.253], [8.019, 4.01, 4.253], [8.019, 0.0, 4.253], [4.015, 6.015, 5.68], [4.003, 2.005, 5.68], [8.012, 6.015, 5.68], [8.024, 2.005, 5.68], [6.013, 2.006, 7.091], [2.003, 6.016, 7.091], [6.013, 6.016, 7.117], [2.003, 2.006, 7.117], [6.012, 0.015, 8.53], [2.002, 8.007, 8.53], [2.002, 4.025, 8.53], [6.012, 3.997, 8.53], [4.007, 0.002, 9.966], [-0.003, 8.021, 9.966], [4.007, 4.012, 9.966], [-0.003, 4.012, 9.966], [4.266, 6.016, 11.416], [7.755, 6.016, 11.416], [3.745, 2.007, 11.416], [0.256, 2.007, 11.416], [2.001, 6.018, 12.15], [6.01, 2.006, 12.15], [2.001, 7.938, 14.284], [6.01, 0.088, 14.285], [6.01, 3.928, 14.287], [2.001, 4.098, 14.288], [4.077, 6.017, 14.375], [3.934, 2.01, 14.375], [7.943, 6.017, 14.375], [0.068, 2.01, 14.375], [2.001, 8.003, 17.231], [6.011, 0.025, 17.231], [6.011, 3.994, 17.24], [2.001, 4.034, 17.24], [4.04, 6.018, 17.249], [7.981, 6.018, 17.249], [3.971, 2.01, 17.249], [0.03, 2.01, 17.249], [-0.003, 2.013, 20.14], [-0.005, 6.015, 20.14], [4.005, 2.013, 20.14], [4.007, 6.016, 20.14], [6.011, 4.003, 20.146], [6.011, 8.035, 20.13], [2.001, 4.025, 20.147], [2.001, 8.012, 20.129]]}}, {"contact_face": "(100)", "contact_strains_percent": [-1.3, -1.3], "area_angstrom2": 80.4, "formula": "As70Er25Ga48", "electron_barrier_eV": 0.99, "hole_barrier_eV": 0.23, "interface_energy_J_per_m2": 0.98, "k_mesh": [4, 4, 1], "largest_force_eV_per_angstrom": 0.033, "relaxation_settled": true, "thickest_mixed_layer_angstrom": 0.0, "contact_atoms": 50, "contact_atoms_over_3.6_angstrom_from_the_semiconductors": 30, "structure_from_the_learned_potential": {"lattice_angstrom": [[4.01, 8.019, 0.0], [-8.019, 4.01, 0.0], [0.401, 2.809, 41.528]], "species": ["As", "As", "Er", "Er", "Er", "Er", "Er", "As", "As", "As", "Er", "Er", "As", "Er", "Er", "As", "As", "As", "As", "Er", "Ga", "Ga", "Ga", "Ga", "As", "As", "As", "As", "As", "Ga", "Ga", "Ga", "Ga", "Ga", "As", "As", "As", "As", "As", "Ga", "Ga", "Ga", "Ga", "Ga", "As", "As", "As", "As", "As", "Ga", "Ga", "Ga", "Ga", "Ga", "As", "As", "As", "As", "As", "Ga", "Ga", "Ga", "Ga", "Ga", "As", "As", "As", "As", "As", "Ga", "Ga", "Ga", "Ga", "Ga", "As", "As", "As", "As", "As", "Ga", "Ga", "Ga", "Ga", "Ga", "As", "As", "As", "As", "As", "Ga", "Ga", "Ga", "Ga", "Ga", "As", "As", "As", "As", "As", "Ga", "Ga", "Ga", "Ga", "Ga", "As", "As", "As", "As", "As", "Ga", "Ga", "Ga", "Ga", "Er", "As", "As", "As", "As", "Er", "Er", "As", "Er", "Er", "As", "As", "As", "Er", "Er", "Er", "Er", "Er", "As", "As", "Er", "Er", "Er", "Er", "Er", "As", "As", "As", "As", "As"], "cartesian_positions_angstrom": [[-2.42, 11.212, -17.949], [-5.596, 8.847, -17.91], [-6.017, 6.016, -17.905], [2.78, 7.652, -17.828], [-2.773, 8.396, -17.82], [-3.614, 2.791, -17.812], [-0.396, 5.236, -17.783], [0.003, 8.025, -17.755], [-3.194, 5.611, -17.763], [-0.818, 2.42, -17.788], [-6.397, 3.219, -15.15], [2.389, 4.794, -15.125], [-6.013, 6.011, -15.098], [-0.76, 2.385, -14.843], [-3.25, 5.628, -14.822], [-3.62, 2.801, -14.758], [-0.39, 5.21, -14.742], [-2.823, 8.432, -14.604], [2.826, 7.606, -14.608], [0.0, 8.017, -13.837], [-4.826, 3.723, -12.571], [0.814, 4.277, -12.558], [-4.492, 8.13, -12.508], [-7.531, 3.888, -12.523], [-3.984, 5.923, -11.516], [-0.018, 2.079, -11.511], [0.084, 6.254, -11.382], [-0.078, 9.775, -11.384], [-4.008, 10.022, -11.069], [-1.945, 5.979, -10.02], [-2.062, 2.03, -10.019], [-6.011, 6.009, -10.017], [1.93, 6.118, -9.801], [-1.926, 9.914, -9.803], [-2.002, 4.005, -8.567], [2.0, 3.996, -8.54], [-6.003, 4.014, -8.538], [2.016, 8.116, -8.457], [-2.014, 7.914, -8.458], [-0.002, 3.987, -7.121], [-4.002, 4.028, -7.12], [-4.033, 7.997, -7.084], [-7.992, 4.028, -7.084], [0.0, 8.017, -7.059], [-4.017, 2.022, -5.674], [-4.012, 6.003, -5.661], [-4.009, 10.022, -5.681], [0.003, 2.011, -5.662], [0.008, 5.992, -5.674], [2.005, 6.015, -4.253], [-2.005, 2.005, -4.253], [-2.005, 6.015, -4.253], [-2.005, 10.024, -4.253], [-6.015, 6.015, -4.253], [2.005, 8.019, -2.835], [-2.005, 4.01, -2.835], [-2.005, 8.019, -2.835], [-6.015, 4.01, -2.835], [2.005, 4.01, -2.835], [-4.01, 8.019, -1.418], [4.01, 8.019, -1.418], [0.0, 4.01, -1.418], [0.0, 8.019, -1.418], [-4.01, 4.01, -1.418], [-4.01, 10.024, 0.0], [0.0, 2.005, 0.0], [0.0, 6.015, 0.0], [-4.01, 2.005, 0.0], [-4.01, 6.015, 0.0], [-2.005, 6.015, 1.418], [-2.005, 10.024, 1.418], [-6.015, 6.015, 1.418], [2.005, 6.015, 1.418], [-2.005, 2.005, 1.418], [-2.005, 8.019, 2.835], [-6.015, 4.01, 2.835], [2.005, 4.01, 2.835], [2.005, 8.019, 2.835], [-2.005, 4.01, 2.835], [0.0, 4.01, 4.253], [0.0, 8.019, 4.253], [-4.01, 4.01, 4.253], [-4.01, 8.019, 4.253], [0.0, 0.0, 4.253], [-0.01, 6.017, 5.661], [-4.002, 2.002, 5.661], [-3.992, 6.022, 5.674], [-4.01, 10.024, 5.68], [-0.022, 1.997, 5.674], [-6.018, 6.017, 7.059], [1.984, 6.042, 7.084], [-1.986, 10.002, 7.084], [-1.987, 6.012, 7.12], [-2.027, 2.012, 7.121], [-5.916, 4.002, 8.456], [1.9, 4.021, 8.457], [-2.001, 8.012, 8.537], [1.996, 8.029, 8.538], [-2.008, 4.012, 8.568], [-4.122, 7.947, 9.803], [-7.913, 4.088, 9.803], [-0.004, 8.021, 10.012], [-3.984, 4.074, 10.02], [-0.033, 3.953, 10.02], [-4.016, 10.027, 11.071], [0.241, 1.926, 11.385], [-4.26, 6.1, 11.387], [-3.936, 2.027, 11.508], [-0.088, 5.995, 11.51], [-2.127, 9.536, 12.517], [2.111, 6.514, 12.509], [-1.741, 1.199, 12.555], [-2.284, 6.832, 12.565], [-6.017, 6.021, 13.846], [-2.418, 11.216, 14.604], [2.417, 4.84, 14.6], [-0.802, 2.407, 14.75], [-3.215, 5.635, 14.756], [-0.385, 5.264, 14.837], [-3.625, 2.775, 14.842], [-0.002, 8.03, 15.094], [2.792, 7.649, 15.123], [-2.793, 8.408, 15.142], [-3.6, 2.83, 17.794], [-0.41, 5.209, 17.788], [-6.015, 6.019, 17.713], [-0.785, 2.413, 17.796], [-3.224, 5.624, 17.807], [-6.385, 3.239, 17.814], [2.377, 4.79, 17.79], [-0.001, 8.028, 17.903], [2.827, 7.613, 17.909], [-2.826, 8.443, 17.938], [-3.603, 2.818, 20.777], [-6.016, 6.015, 20.683], [-0.409, 5.218, 20.76], [-2.805, 8.425, 20.821], [2.815, 7.628, 20.761], [-3.207, 5.627, 20.763], [-5.62, 8.828, 20.713], [0.003, 8.024, 20.817], [-6.407, 3.209, 20.762], [-0.804, 2.418, 20.755]]}, "structure_relaxed_in_r2scan": {"lattice_angstrom": [[4.01, 8.019, 0.0], [-8.019, 4.01, 0.0], [0.402, 2.809, 41.352]], "species": ["As", "As", "Er", "Er", "Er", "Er", "Er", "As", "As", "As", "Er", "Er", "As", "Er", "Er", "As", "As", "As", "As", "Er", "Ga", "Ga", "Ga", "Ga", "As", "As", "As", "As", "As", "Ga", "Ga", "Ga", "Ga", "Ga", "As", "As", "As", "As", "As", "Ga", "Ga", "Ga", "Ga", "Ga", "As", "As", "As", "As", "As", "Ga", "Ga", "Ga", "Ga", "Ga", "As", "As", "As", "As", "As", "Ga", "Ga", "Ga", "Ga", "Ga", "As", "As", "As", "As", "As", "Ga", "Ga", "Ga", "Ga", "Ga", "As", "As", "As", "As", "As", "Ga", "Ga", "Ga", "Ga", "Ga", "As", "As", "As", "As", "As", "Ga", "Ga", "Ga", "Ga", "Ga", "As", "As", "As", "As", "As", "Ga", "Ga", "Ga", "Ga", "Ga", "As", "As", "As", "As", "As", "Ga", "Ga", "Ga", "Ga", "Er", "As", "As", "As", "As", "Er", "Er", "As", "Er", "Er", "As", "As", "As", "Er", "Er", "Er", "Er", "Er", "As", "As", "Er", "Er", "Er", "Er", "Er", "As", "As", "As", "As", "As"], "cartesian_positions_angstrom": [[-2.421, 11.208, -17.889], [-5.592, 8.845, -17.846], [-6.018, 6.015, -17.839], [2.779, 7.65, -17.788], [-2.771, 8.396, -17.782], [-3.613, 2.787, -17.77], [-0.394, 5.239, -17.742], [0.004, 8.024, -17.664], [-3.191, 5.611, -17.708], [-0.819, 2.414, -17.734], [-6.394, 3.22, -15.15], [2.389, 4.797, -15.123], [-6.016, 6.012, -15.018], [-0.762, 2.391, -14.869], [-3.249, 5.625, -14.849], [-3.625, 2.805, -14.745], [-0.385, 5.207, -14.733], [-2.834, 8.429, -14.603], [2.84, 7.61, -14.61], [0.001, 8.018, -13.839], [-4.828, 3.738, -12.572], [0.816, 4.264, -12.56], [-4.495, 8.112, -12.515], [-7.53, 3.905, -12.53], [-3.987, 5.913, -11.512], [-0.018, 2.089, -11.51], [0.085, 6.261, -11.391], [-0.081, 9.769, -11.393], [-4.008, 10.022, -11.086], [-1.938, 5.984, -10.029], [-2.068, 2.027, -10.029], [-6.012, 6.009, -10.0], [1.939, 6.127, -9.809], [-1.936, 9.905, -9.81], [-2.003, 4.006, -8.572], [1.994, 4.006, -8.538], [-6.0, 4.005, -8.536], [2.019, 8.122, -8.458], [-2.018, 7.91, -8.459], [-0.007, 3.986, -7.12], [-4.0, 4.029, -7.12], [-4.035, 7.999, -7.083], [-7.992, 4.026, -7.083], [0.001, 8.017, -7.064], [-4.017, 2.023, -5.678], [-4.013, 6.006, -5.663], [-4.01, 10.022, -5.682], [0.004, 2.01, -5.663], [0.008, 5.992, -5.678], [2.005, 6.015, -4.253], [-2.005, 2.005, -4.253], [-2.005, 6.015, -4.253], [-2.005, 10.024, -4.253], [-6.015, 6.015, -4.253], [2.005, 8.019, -2.835], [-2.005, 4.01, -2.835], [-2.005, 8.019, -2.835], [-6.015, 4.01, -2.835], [2.005, 4.01, -2.835], [-4.01, 8.019, -1.418], [4.01, 8.019, -1.418], [0.0, 4.01, -1.418], [0.0, 8.019, -1.418], [-4.01, 4.01, -1.418], [-4.01, 10.024, 0.0], [0.0, 2.005, 0.0], [0.0, 6.015, 0.0], [-4.01, 2.005, 0.0], [-4.01, 6.015, 0.0], [-2.005, 6.015, 1.418], [-2.005, 10.024, 1.418], [-6.015, 6.015, 1.418], [2.005, 6.015, 1.418], [-2.005, 2.005, 1.418], [-2.005, 8.019, 2.835], [-6.015, 4.01, 2.835], [2.005, 4.01, 2.835], [2.005, 8.019, 2.835], [-2.005, 4.01, 2.835], [0.0, 4.01, 4.253], [0.0, 8.019, 4.253], [-4.01, 4.01, 4.253], [-4.01, 8.019, 4.253], [0.0, 0.0, 4.253], [-0.007, 6.018, 5.665], [-4.003, 2.002, 5.665], [-3.99, 6.022, 5.68], [-4.01, 10.025, 5.683], [-0.021, 1.998, 5.68], [-6.015, 6.016, 7.069], [1.986, 6.042, 7.088], [-1.987, 10.0, 7.088], [-1.984, 6.007, 7.124], [-2.027, 2.015, 7.124], [-5.911, 3.999, 8.466], [1.899, 4.025, 8.466], [-2.007, 8.008, 8.542], [2.005, 8.034, 8.543], [-2.006, 4.011, 8.579], [-4.126, 7.954, 9.821], [-7.905, 4.08, 9.821], [-0.002, 8.021, 10.006], [-3.986, 4.077, 10.038], [-0.027, 3.947, 10.038], [-4.011, 10.027, 11.1], [0.249, 1.926, 11.406], [-4.262, 6.1, 11.407], [-3.922, 2.026, 11.519], [-0.096, 5.998, 11.521], [-2.105, 9.538, 12.54], [2.098, 6.51, 12.532], [-1.75, 1.2, 12.577], [-2.269, 6.834, 12.584], [-6.015, 6.02, 13.86], [-2.411, 11.2, 14.623], [2.414, 4.85, 14.623], [-0.804, 2.4, 14.756], [-3.206, 5.637, 14.763], [-0.39, 5.261, 14.889], [-3.619, 2.775, 14.898], [0.001, 8.028, 15.044], [2.796, 7.648, 15.143], [-2.791, 8.406, 15.16], [-3.6, 2.83, 17.772], [-0.408, 5.204, 17.757], [-6.014, 6.017, 17.654], [-0.781, 2.41, 17.786], [-3.226, 5.625, 17.793], [-6.383, 3.239, 17.807], [2.377, 4.787, 17.781], [0.001, 8.027, 17.868], [2.832, 7.61, 17.869], [-2.827, 8.442, 17.897], [-3.602, 2.814, 20.718], [-6.013, 6.017, 20.606], [-0.405, 5.219, 20.691], [-2.804, 8.421, 20.748], [2.814, 7.626, 20.69], [-3.205, 5.621, 20.691], [-5.618, 8.825, 20.653], [0.003, 8.022, 20.734], [-6.404, 3.208, 20.691], [-0.802, 2.417, 20.684]]}}], "notes_on_the_results": {"notes": ["the search could add or remove atoms at the chemical potentials given, as if from a reservoir, and the interface energy includes what that gained; had the two crystals been their only source, with pure elements left over, the same cells would give 0.94 J/m², or less if those elements reacted in turn", "the calculated gap is 0.2 to 0.4 eV narrower than the measured one"]}, "run_times": ["structure search with the learned potential PET-MAD, 2 runs (112 to 143 atoms): 291 to 558 s each on 16 vCPUs (AMD EPYC, Intel Xeon).", "r²SCAN relaxation in our DFT code, 2 runs (112 to 143 atoms): 151 to 225 s each on 16 vCPUs (AMD EPYC, Intel Xeon).", "r²SCAN single point in our DFT code (112 atoms): 1,137 s on 16 vCPUs (AMD EPYC).", "r²SCAN single point in our DFT code (143 atoms): 313 s on 60 vCPUs (Intel Xeon)."]}